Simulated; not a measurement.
{"formula": "Mg14GaSi", "space_group": "Amm2", "property": "plasma frequency and Fermi velocity", "method": {"name": "r²SCAN", "program": "The DFT code and BoltzTraP2 26.3.1", "known_error": "In our tests on 28 metals, its plasma frequencies missed the measured ones by 13% in the median and were mostly too high, most of all in the magnets Fe and FeSn, at 1.7 and 2.6 times the measured."}, "notes": ["BoltzTraP2 interpolated the bands from 1799 irreducible k-points. The sums over the Fermi surface are at 300 K, without spin–orbit coupling. The plasma frequency is Drude's, unscreened. All electrons are taken to have one mean free path λ, which isn't calculated. Correlations that make electrons heavier are left out."], "caution": "The crystal's structure or ground state is in some doubt; see the notes after the results.", "structure": {"cell": {"a": 10.016, "b": 6.345, "c": 10.749}, "sites": [["Mg", "2a", 0, 0, 0], ["Mg", "2a", 0, 0, 0.4996], ["Mg", "4c", 0.2507, 0, 0.6701], ["Mg", "4c", 0.2531, 0, 0.1697], ["Mg", "4d", 0, 0.2492, 0.2534], ["Mg", "4e", 0.5, 0.2494, 0.7426], ["Mg", "8f", 0.2674, 0.2485, 0.9234], ["Ga", "2b", 0.5, 0, 0.5036], ["Si", "2b", 0.5, 0, 0.0074]], "relaxed_in": "r²SCAN", "starting_structure": "a calculated one from the Alexandria database"}, "values": {"plasma_frequency_eV": 5.0, "rms_fermi_velocity_1e5_m_per_s": 7.58, "resistivity_times_mean_free_path_1e-16_ohm_m2": 15.9, "lowest_plasma_frequency_eV": 4.64, "highest_plasma_frequency_eV": 5.19, "resistivity_times_mean_free_path_along_best_axis_1e-16_ohm_m2": 15.0, "resistivity_times_mean_free_path_along_worst_axis_1e-16_ohm_m2": 17.8}, "ground_state": {"method": "r²SCAN", "program": "dft", "energy_above_hull_meV_per_atom": 90, "magnetic_order": "none"}, "notes_on_the_results": {"notes": ["The plasma frequency is 5.19 eV along c, 5.15 along a and 4.64 along b, with a root mean square of 5.00. On their own k-mesh, these sums have 0.35 states per eV and atom at the Fermi level.", "The resistivity times λ is 15.0 × 10⁻¹⁶ Ω m² along c, 15.1 along a and 17.8 along b, with a harmonic mean of 15.9.", "The remaining notes are on the crystal's structure and ground state.", "Another structure of this formula, one from the Materials Project in space group P-6m2, lies 7 meV per atom below the crystal."]}, "run_times": {"this_property": ["r²SCAN single point with band energies, 9 runs (16 atoms, 144 k-points): from 11 s (bands at 52 k-points) to 2.0 min (bands at 1,799 k-points) on 16 vCPUs (AMD EPYC), summing to 6.6 min.", "BoltzTraP2, band interpolation and Boltzmann transport, 5 runs (16 atoms, 9 bands): from 6 s (52 irreducible k-points) to 25 s (1,799 irreducible k-points) on 4 vCPUs (AMD EPYC), summing to 57 s.", "Together these used 1.8 vCPU-hours."]}}